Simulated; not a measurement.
{"formula": "CaLa6OsI12", "space_group": "R-3", "property": "magnetic moments under pressure", "method": {"name": "r²SCAN+rVV10, from cells of slightly less and more volume with the shape and atoms relaxed, at 0 K", "program": "dft", "known_error": "In our tests of r²SCAN on three strongly magnetic metals, the net moment's fall with pressure was within 12% of the measured one in two of them, but three times too small in YFe₂, and in 29 crystals whose d ln m/d ln V was 1 or more, another meta-GGA found no magnetic order in half, and typically differed by a factor of two in the rest."}, "notes": ["The values leave out spin–orbit coupling.", "The remaining notes are on the crystal's structure and ground state.", "Without a U, r²SCAN+rVV10 can turn an insulating oxide or halide with moments into a metal.", "r²SCAN+rVV10 can give a metal moments that are too large, or that the real one lacks, and can choose the wrong order."], "caution": "Some of these results are doubtful; see the notes after them.", "structure": {"cell": {"a": 16.065, "c": 11.152}, "sites": [["Ca", "3a", 0, 0, 0], ["La", "18f", 0.0455, 0.1628, 0.3529], ["Os", "3b", 0, 0, 0.5], ["I", "18f", 0.0182, 0.5899, 0.163], ["I", "18f", 0.0503, 0.18, 0.8415]], "relaxed_in": "r²SCAN+rVV10", "starting_structure": "a calculated one from the Open Quantum Materials Database"}, "values": {"log_moment_slope_with_log_volume": 0.12, "hydrostatic_bulk_modulus_GPa": 17.6}, "ground_state": {"method": "r²SCAN+rVV10", "program": "dft", "energy_above_hull_meV_per_atom": 0, "magnetic_order": "ferromagnetic", "kind_of_order_is_decided_in_this_method": false}, "notes_on_the_results": {"notes": ["With 2% less and more volume (steps of 0.02 in ln V), and the shape and atoms relaxed, in the same magnetic order, the pressure changes by +0.38 and −0.33 GPa, which is a bulk modulus of 17.6 GPa. Each 1% of volume changes a by 0.33% and c by 0.34%.", "The integral of the spin density's size, which is 0.12 μB per atom, changes by −0.26% when squeezed and by +0.24% when stretched, so d ln m/d ln V is 0.12. The net moment doesn't change.", "Its elastic constants didn't settle whether the structure is mechanically stable, and these results are for it with its symmetry kept.", "The remaining notes are on the crystal's structure and ground state.", "The magnetic order is undecided, since a rougher run with opposed spins, which are slight within the atomic spheres, ended near or below parallel spins and wasn't followed up.", "Spin–orbit coupling takes the ground state's density of states at the Fermi level from 0.39 to 0.29 per eV per atom."]}, "run_times": {"this_property": ["r²SCAN+rVV10 relaxation in a fixed cell, 5 runs (20 atoms, 5×5×5 k-mesh, spin-polarised): from 73 s (1 step) to 3.2 min (5 steps) on 16 vCPUs (AMD EPYC), summing to 11 min."]}}